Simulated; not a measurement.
{"material": "amorphous Hf₀.₇Ta₀.₃O₁.₃₁N₀.₅₆ on monolayer MoS₂", "family": "amorphous insulators on monolayer channels", "design": {"channel": "MoS2", "host": "Hf", "guest": "Ta", "share": 0.3, "nitrogen": 0.3}, "what": "one periodic stack of amorphous Hf₀.₇Ta₀.₃O₁.₃₁N₀.₅₆ and monolayer MoS₂, with two interfaces", "formula": "Hf28Mo12Ta12H8N24O54S24", "method": "A stack is periodic, with one perfect trigonal prismatic sheet of 12 formula units between the two faces of a film of the insulator. The film was melted and quenched alone by the learned potential PET-MAD, with every mass set to 25 u, and four hydrogens on each face, which extra anions balance (two H₂O in an oxide). Restraints kept it within 21 Å, the anions apart, and each hydrogen on an anion near its face. That potential, with D3's dispersion, laid the sheet on the film and set the stack's height. Then r²SCAN+rVV10 relaxed its atoms for up to about eight steps at Γ, and r²SCAN at one other k-point lined up the sheet and the film's middle by the potentials at their atoms. The insulator's edges are medians over 6 cells of the glass alone, which PET-MAD quenched and r²SCAN relaxed. They are from PBE0 with 1/ε∞ of exact exchange, in one snapshot of PET-MAD's zero-point and 300 K vibrations. The sheet is cut from the 2H crystal, as r²SCAN+rVV10 relaxes that. Its edges are the free sheet's in HSE06, each moved as spin–orbit coupling moves r²SCAN's. The code is our DFT code, but for the crystal, the spin–orbit shifts and the glass's ε∞, which are VASP's.", "check_against_measurements": {"summary": "This method failed its check, against 20 barriers for holes by photoemission on MoS₂ and WS₂ of one or more layers. A change of insulator was 1.31 eV off (root mean square), where 0.5 was allowed and predicting no change gives 1.28. The values were 1.0 eV off, and the worst, one each of TiO₂ and ZnO, 2.5 eV. Three changes of channel on silica were 0.95 eV off, against 0.57. Six conduction edges by internal photoemission were from 0.4 eV too low to 1.4 eV too high. These figures are from before hydrogen was tethered to the anions in the melt. The channel's gap, which the barrier for electrons subtracts, is unchecked, as are the density, the permittivity and the bonds.", "properties": {}}, "caveats": ["The barriers rest on the dipoles of the film's faces, which the potential and the assumed amount of hydrogen set, and the standard errors leave that out. The potential feels no long-range field, and nothing keeps a film unpolarised. So a stack's barriers are for the film's middle, between faces whose own can differ by 2 eV. An insulator that is grown on a sheet may meet it quite differently, and its screening of the sheet's gap isn't included.", "A stack has a gap if r²SCAN gives it over 0.3 eV at its one k-point. The others are averaged in, and the mean is unsound if they are the majority.", "By our own rule, a cell is partly crystallised if its cations' strongest Bragg peak is over half a perfect crystal's. Glassy ones have 0.15 to 0.4 of it, and some lie between.", "The hybrid's gaps of these glasses can miss those of real films by about 2 eV either way. Silica's is 9.9 eV against a measured 8.9 (Afanas'ev and Stesmans, 2000).", "The quick quench leaves defects in some films, such as molecules of water, or silicon with under four anions."], "against_photoemission": "This very pair wasn't compared. In the check's HfO₂ on multilayer MoS₂, the barrier for holes is 0.19 eV above the median of 2 series of measurements (whose values span 0.2 eV). Nitrogen moves the valence edge, and this design may miss by another amount.", "this_stack": {"electron_barrier_ev": 1.037, "hole_barrier_ev": 0.855, "r2scan_gap_at_one_k_point_ev": 1.9}, "mean_of_all_stacks": {"electron_barrier_ev": 1.289, "hole_barrier_ev": 0.604, "percent_with_a_gap": 100.0}, "partly_crystallised": false, "strongest_bragg_peak_of_the_cations": 0.205, "closest_pair_across_without_hydrogen": {"atoms": "S–O", "angstrom": 3.15}, "hydrogens_on_no_anion": 0, "oxygens_with_two_or_more_hydrogens": 1, "quench_ps": 14.4, "structure_from_learned_potential": {"lattice_angstrom": [[11.0, 0.0, 0.0], [-5.5, 9.526, 0.0], [0.0, 0.0, 25.492]], "sites_fractional": [["Mo", 0.1682, 0.6691, 0.0565], ["S", 0.8348, 0.3365, 0.9952], ["S", 0.8355, 0.3367, 0.1173], ["Mo", 0.3341, 0.0022, 0.0567], ["S", 0.0022, 0.6698, 0.9953], ["S", 0.002, 0.6704, 0.1173], ["Mo", 0.1681, 0.1692, 0.0563], ["S", 0.8353, 0.8363, 0.9952], ["S", 0.8358, 0.8373, 0.117], ["Mo", 0.333, 0.5014, 0.0561], ["S", 0.0022, 0.1702, 0.9951], ["S", 0.0015, 0.17, 0.1171], ["Mo", 0.5011, 0.8369, 0.0562], ["S", 0.1679, 0.503, 0.9952], ["S", 0.1676, 0.5026, 0.1172], ["Mo", 0.5007, 0.3363, 0.0569], ["S", 0.1683, 0.0033, 0.9954], ["S", 0.1676, 0.0029, 0.1173], ["Mo", 0.6689, 0.6697, 0.0562], ["S", 0.3347, 0.3357, 0.9954], ["S", 0.3333, 0.3359, 0.1175], ["Mo", 0.8351, 0.0034, 0.0559], ["S", 0.5011, 0.6692, 0.9954], ["S", 0.5005, 0.6688, 0.1163], ["Mo", 0.6688, 0.1704, 0.0564], ["S", 0.334, 0.835, 0.9958], ["S", 0.3347, 0.836, 0.1176], ["Mo", 0.8352, 0.5029, 0.0563], ["S", 0.5022, 0.1708, 0.9966], ["S", 0.5015, 0.1695, 0.1176], ["Mo", 0.0022, 0.8367, 0.0561], ["S", 0.6674, 0.5021, 0.9956], ["S", 0.6687, 0.5037, 0.1175], ["Mo", 0.0016, 0.3365, 0.0561], ["S", 0.6678, 0.0037, 0.9951], ["S", 0.6687, 0.0046, 0.1169], ["O", 0.0902, 0.7563, 0.6939], ["N", 0.9303, 0.3531, 0.4873], ["O", 0.067, 0.528, 0.3102], ["Ta", 0.9404, 0.1682, 0.5033], ["O", 0.2207, 0.1664, 0.8274], ["Hf", 0.1114, 0.8281, 0.7759], ["N", 0.9248, 0.126, 0.7802], ["Hf", 0.6035, 0.8652, 0.5043], ["Ta", 0.7556, 0.2583, 0.4475], ["O", 0.6587, 0.939, 0.581], ["O", 0.0816, 0.8881, 0.4682], ["Hf", 0.3509, 0.5025, 0.6771], ["O", 0.3161, 0.9202, 0.4387], ["O", 0.9251, 0.1819, 0.578], ["O", 0.7931, 0.5491, 0.2993], ["Hf", 0.8516, 0.9535, 0.6007], ["Ta", 0.2656, 0.5866, 0.7978], ["Hf", 0.3276, 0.4193, 0.5404], ["Hf", 0.0277, 0.7963, 0.6247], ["Hf", 0.485, 0.6246, 0.4072], ["O", 0.3067, 0.0529, 0.53], ["O", 0.5289, 0.2976, 0.8736], ["Hf", 0.1487, 0.2604, 0.7772], ["Hf", 0.1229, 0.2377, 0.3811], ["O", 0.8382, 0.6282, 0.4622], ["Hf", 0.8814, 0.5154, 0.5176], ["O", 0.5552, 0.9851, 0.3085], ["N", 0.7339, 0.0731, 0.4786], ["Hf", 0.7392, 0.3681, 0.6396], ["O", 0.5396, 0.8711, 0.4162], ["N", 0.6191, 0.1896, 0.5937], ["O", 0.9415, 0.7193, 0.552], ["O", 0.0466, 0.7976, 0.85], ["N", 0.2698, 0.8681, 0.3435], ["O", 0.5663, 0.5587, 0.6816], ["N", 0.4425, 0.5914, 0.5997], ["O", 0.7212, 0.8699, 0.3293], ["O", 0.8077, 0.3571, 0.7974], ["O", 0.0904, 0.637, 0.4843], ["N", 0.6778, 0.3383, 0.4915], ["Hf", 0.4723, 0.9918, 0.3787], ["N", 0.8188, 0.7689, 0.6456], ["Hf", 0.3092, 0.6812, 0.5917], ["O", 0.4559, 0.667, 0.3322], ["O", 0.8348, 0.5354, 0.6971], ["O", 0.1247, 0.6502, 0.7802], ["N", 0.712, 0.7966, 0.4466], ["Hf", 0.6364, 0.0474, 0.6414], ["N", 0.2278, 0.1135, 0.4008], ["N", 0.1918, 0.5666, 0.6554], ["O", 0.9606, 0.0849, 0.4238], ["O", 0.5213, 0.2421, 0.7794], ["O", 0.3684, 0.7434, 0.26], ["O", 0.358, 0.2793, 0.5887], ["O", 0.7534, 0.1531, 0.3781], ["Hf", 0.0437, 0.5483, 0.7089], ["Ta", 0.448, 0.3157, 0.4133], ["Hf", 0.8027, 0.5821, 0.3845], ["N", 0.312, 0.9857, 0.7808], ["O", 0.7822, 0.3197, 0.2789], ["Ta", 0.3728, 0.1385, 0.8332], ["O", 0.0733, 0.9951, 0.6192], ["O", 0.8326, 0.4177, 0.3915], ["O", 0.65, 0.8332, 0.2199], ["O", 0.0148, 0.2186, 0.318], ["O", 0.2552, 0.428, 0.8286], ["Hf", 0.7494, 0.654, 0.7237], ["O", 0.3996, 0.569, 0.4806], ["Hf", 0.1875, 0.1092, 0.486], ["Hf", 0.2308, 0.1729, 0.6553], ["O", 0.9722, 0.7803, 0.3719], ["Hf", 0.1593, 0.4999, 0.4638], ["N", 0.5941, 0.5073, 0.3964], ["Ta", 0.8904, 0.9844, 0.7317], ["Ta", 0.4686, 0.0813, 0.7265], ["O", 0.4028, 0.7632, 0.8253], ["O", 0.1964, 0.79, 0.5889], ["Ta", 0.5587, 0.8261, 0.2834], ["Ta", 0.6828, 0.4087, 0.8286], ["O", 0.0928, 0.0836, 0.719], ["Hf", 0.2292, 0.8444, 0.5104], ["O", 0.2994, 0.3262, 0.7181], ["Ta", 0.855, 0.8011, 0.4949], ["O", 0.1837, 0.3249, 0.631], ["O", 0.0911, 0.4142, 0.7544], ["N", 0.348, 0.9997, 0.8877], ["O", 0.6965, 0.8154, 0.7488], ["N", 0.9599, 0.9996, 0.5228], ["O", 0.9176, 0.3497, 0.6766], ["Hf", 0.9253, 0.3367, 0.3333], ["Hf", 0.0467, 0.3857, 0.6086], ["O", 0.5254, 0.1903, 0.3991], ["N", 0.7147, 0.7639, 0.5481], ["Hf", 0.7605, 0.9723, 0.3956], ["O", 0.929, 0.8239, 0.7541], ["Hf", 0.8098, 0.2189, 0.749], ["Ta", 0.1606, 0.9088, 0.3922], ["N", 0.8151, 0.0406, 0.6736], ["N", 0.651, 0.4618, 0.5869], ["O", 0.9164, 0.4715, 0.5919], ["O", 0.3651, 0.1131, 0.6755], ["O", 0.3289, 0.3943, 0.3868], ["O", 0.6637, 0.5363, 0.7876], ["N", 0.6582, 0.2099, 0.6965], ["Ta", 0.6399, 0.6215, 0.6071], ["Hf", 0.257, 0.6744, 0.3267], ["O", 0.6283, 0.0511, 0.7783], ["Hf", 0.5313, 0.8432, 0.7599], ["N", 0.3818, 0.6294, 0.7396], ["N", 0.1482, 0.2839, 0.49], ["O", 0.8131, 0.5376, 0.8761], ["O", 0.4016, 0.8167, 0.525], ["N", 0.1889, 0.5066, 0.5498], ["O", 0.2819, 0.6259, 0.4036], ["N", 0.4773, 0.9204, 0.6919], ["O", 0.0603, 0.3741, 0.3994], ["Hf", 0.5144, 0.2564, 0.5486], ["N", 0.4013, 0.3063, 0.4847], ["H", 0.7786, 0.4523, 0.2869], ["H", 0.6945, 0.2342, 0.2734], ["H", 0.6011, 0.7863, 0.188], ["H", 0.8649, 0.6192, 0.2771], ["H", 0.3546, 0.9134, 0.8784], ["H", 0.3826, 0.031, 0.9247], ["H", 0.1117, 0.8502, 0.8779], ["H", 0.8974, 0.6308, 0.8723]]}, "structure_after_r2scan": {"lattice_angstrom": [[11.0, 0.0, 0.0], [-5.5, 9.526, 0.0], [0.0, 0.0, 25.492]], "sites_fractional": [["Mo", 0.1786, 0.6736, 0.0545], ["S", 0.8453, 0.3408, 0.9927], ["S", 0.8458, 0.3411, 0.1155], ["Mo", 0.3452, 0.007, 0.0547], ["S", 0.0123, 0.6739, 0.993], ["S", 0.0118, 0.6738, 0.1155], ["Mo", 0.1786, 0.174, 0.0543], ["S", 0.8458, 0.8406, 0.9926], ["S", 0.8456, 0.8409, 0.1153], ["Mo", 0.3444, 0.5065, 0.054], ["S", 0.0123, 0.1741, 0.9928], ["S", 0.0116, 0.1739, 0.1154], ["Mo", 0.5124, 0.8413, 0.0542], ["S", 0.1784, 0.5073, 0.9927], ["S", 0.1782, 0.5066, 0.1155], ["Mo", 0.5119, 0.3414, 0.0546], ["S", 0.1788, 0.0076, 0.9932], ["S", 0.1783, 0.0071, 0.1157], ["Mo", 0.6794, 0.674, 0.0539], ["S", 0.3453, 0.3402, 0.9928], ["S", 0.3447, 0.3407, 0.1156], ["Mo", 0.8454, 0.0073, 0.054], ["S", 0.5119, 0.674, 0.9928], ["S", 0.5116, 0.6731, 0.1145], ["Mo", 0.6793, 0.1745, 0.0543], ["S", 0.3451, 0.8397, 0.9936], ["S", 0.3456, 0.8404, 0.1159], ["Mo", 0.8451, 0.5072, 0.0541], ["S", 0.5127, 0.1752, 0.994], ["S", 0.5124, 0.1744, 0.1158], ["Mo", 0.0121, 0.8406, 0.0542], ["S", 0.6781, 0.5068, 0.9929], ["S", 0.6792, 0.508, 0.1156], ["Mo", 0.0119, 0.3407, 0.0541], ["S", 0.6787, 0.0077, 0.9927], ["S", 0.6795, 0.0085, 0.1152], ["O", 0.0903, 0.7547, 0.6954], ["N", 0.919, 0.3554, 0.4889], ["O", 0.0602, 0.5231, 0.3121], ["Ta", 0.9335, 0.1639, 0.5026], ["O", 0.2219, 0.1651, 0.828], ["Hf", 0.1107, 0.8259, 0.7759], ["N", 0.9242, 0.1233, 0.7798], ["Hf", 0.5937, 0.8531, 0.5049], ["Ta", 0.747, 0.2552, 0.4486], ["O", 0.6547, 0.9365, 0.5804], ["O", 0.0774, 0.8902, 0.4701], ["Hf", 0.3486, 0.4979, 0.6783], ["O", 0.311, 0.9204, 0.441], ["O", 0.9199, 0.1812, 0.5776], ["O", 0.7885, 0.5496, 0.3002], ["Hf", 0.8493, 0.9529, 0.6007], ["Ta", 0.2662, 0.5844, 0.7981], ["Hf", 0.3341, 0.4314, 0.5388], ["Hf", 0.0235, 0.7927, 0.6262], ["Hf", 0.479, 0.6224, 0.407], ["O", 0.304, 0.0551, 0.5318], ["O", 0.5312, 0.2929, 0.8735], ["Hf", 0.1502, 0.2584, 0.7773], ["Hf", 0.1179, 0.2387, 0.3831], ["O", 0.8321, 0.6257, 0.4637], ["Hf", 0.8593, 0.5094, 0.5218], ["O", 0.5473, 0.9826, 0.3096], ["N", 0.727, 0.0707, 0.4786], ["Hf", 0.7403, 0.371, 0.641], ["O", 0.5332, 0.8655, 0.4168], ["N", 0.6216, 0.1948, 0.5934], ["O", 0.9396, 0.7226, 0.5536], ["O", 0.0488, 0.7961, 0.8503], ["N", 0.2648, 0.8647, 0.3463], ["O", 0.5648, 0.5503, 0.6804], ["N", 0.4434, 0.5949, 0.6011], ["O", 0.7071, 0.8608, 0.3311], ["O", 0.811, 0.3585, 0.7941], ["O", 0.0805, 0.6379, 0.4881], ["N", 0.6625, 0.3345, 0.4896], ["Hf", 0.4661, 0.9884, 0.3807], ["N", 0.8135, 0.7705, 0.6466], ["Hf", 0.3084, 0.6839, 0.5942], ["O", 0.443, 0.6619, 0.3323], ["O", 0.835, 0.5404, 0.6966], ["O", 0.1262, 0.648, 0.7812], ["N", 0.7125, 0.7974, 0.4459], ["Hf", 0.6348, 0.0472, 0.6403], ["N", 0.224, 0.1149, 0.4036], ["N", 0.1892, 0.5658, 0.6557], ["O", 0.954, 0.084, 0.4252], ["O", 0.5222, 0.2377, 0.7794], ["O", 0.3579, 0.7416, 0.2613], ["O", 0.3581, 0.288, 0.59], ["O", 0.7444, 0.1503, 0.379], ["Hf", 0.0437, 0.5465, 0.71], ["Ta", 0.4446, 0.3154, 0.4149], ["Hf", 0.7974, 0.5797, 0.3859], ["N", 0.3109, 0.9842, 0.7801], ["O", 0.7755, 0.3178, 0.2799], ["Ta", 0.3745, 0.1375, 0.8328], ["O", 0.0705, 0.9922, 0.6196], ["O", 0.8265, 0.4159, 0.3918], ["O", 0.6414, 0.834, 0.2204], ["O", 0.0071, 0.2138, 0.3204], ["O", 0.2539, 0.4254, 0.8291], ["Hf", 0.744, 0.6527, 0.7252], ["O", 0.4274, 0.5917, 0.4847], ["Hf", 0.1839, 0.1117, 0.4885], ["Hf", 0.229, 0.1716, 0.6551], ["O", 0.9692, 0.7781, 0.3746], ["Hf", 0.1384, 0.4968, 0.4666], ["N", 0.5899, 0.5072, 0.3972], ["Ta", 0.891, 0.9829, 0.7312], ["Ta", 0.4654, 0.0774, 0.7254], ["O", 0.4042, 0.7617, 0.8248], ["O", 0.1962, 0.7943, 0.5916], ["Ta", 0.548, 0.8235, 0.284], ["Ta", 0.6839, 0.4042, 0.8279], ["O", 0.0932, 0.0804, 0.7192], ["Hf", 0.2226, 0.8426, 0.5127], ["O", 0.3027, 0.322, 0.7192], ["Ta", 0.8523, 0.8014, 0.4939], ["O", 0.1746, 0.3204, 0.6358], ["O", 0.1001, 0.4145, 0.7525], ["N", 0.3511, 0.9951, 0.8862], ["O", 0.6953, 0.8134, 0.749], ["N", 0.9568, 0.0012, 0.5235], ["O", 0.9156, 0.3498, 0.6771], ["Hf", 0.9171, 0.3321, 0.3347], ["Hf", 0.0444, 0.3832, 0.6088], ["O", 0.518, 0.187, 0.3992], ["N", 0.7123, 0.7632, 0.548], ["Hf", 0.7543, 0.9708, 0.3958], ["O", 0.9271, 0.8209, 0.7547], ["Hf", 0.8066, 0.2128, 0.7478], ["Ta", 0.1566, 0.9098, 0.3946], ["N", 0.8129, 0.041, 0.674], ["N", 0.6618, 0.4685, 0.5831], ["O", 0.918, 0.474, 0.5935], ["O", 0.3648, 0.1113, 0.6737], ["O", 0.3261, 0.3951, 0.3891], ["O", 0.6613, 0.5312, 0.7879], ["N", 0.6561, 0.2067, 0.6955], ["Ta", 0.6404, 0.6221, 0.6071], ["Hf", 0.2488, 0.6697, 0.329], ["O", 0.6246, 0.0491, 0.7776], ["Hf", 0.5301, 0.8412, 0.7596], ["N", 0.3835, 0.6289, 0.7393], ["N", 0.1424, 0.2883, 0.4902], ["O", 0.8162, 0.5343, 0.8746], ["O", 0.3955, 0.8167, 0.5259], ["N", 0.1908, 0.5093, 0.5505], ["O", 0.271, 0.6169, 0.4066], ["N", 0.4752, 0.9179, 0.6909], ["O", 0.0468, 0.367, 0.4016], ["Hf", 0.5082, 0.2533, 0.5492], ["N", 0.3932, 0.3073, 0.4858], ["H", 0.7746, 0.4541, 0.2873], ["H", 0.6868, 0.2336, 0.2741], ["H", 0.595, 0.7796, 0.1894], ["H", 0.8598, 0.6215, 0.2783], ["H", 0.361, 0.9113, 0.8756], ["H", 0.3935, 0.0287, 0.9223], ["H", 0.119, 0.8459, 0.8772], ["H", 0.9001, 0.6281, 0.8713]]}, "definitions": "The barrier for holes is the channel's valence edge less the insulator's, and that for electrons is the insulator's conduction edge less the channel's. By our own rule, the glass's valence edge passes over one filled level for every 20 anions, which in oxides usually puts it 0.2 to 0.7 eV under the highest, and with nitrogen can put it further. Its conduction edge passes over up to as many empty levels that are spread over fewer than ten atoms.", "run_times": ["r²SCAN and HSE06 on the channel in our DFT code, 2 runs (3 to 12 atoms): 8 to 30 s each on 16 vCPUs (AMD EPYC, Intel Xeon).", "melt, quench and vibrations of the glass with PET-MAD, 6 runs (106 atoms): 1,118 to 2,559 s each on 4 vCPUs (AMD EPYC, Intel Xeon).", "r²SCAN relaxation of the glass in our DFT code, 6 runs (106 atoms): 169 to 480 s each on 16 vCPUs (AMD EPYC).", "levels of the glass in our DFT code, once with HSE06 and twice with dielectric-dependent PBE0, 6 runs (106 atoms): 411 to 628 s each on 16 vCPUs (AMD EPYC).", "melt and quench of the film with PET-MAD, 16 runs (126 atoms): 1,849 to 2,715 s each on 4 vCPUs (AMD EPYC).", "relaxation of the sheet on the film with PET-MAD and D3, 16 runs (162 atoms): 341 to 681 s each on 4 vCPUs (AMD EPYC, Intel Xeon).", "r²SCAN+rVV10 relaxation of the stack in our DFT code, 16 runs (162 atoms): 91 to 191 s each on 16 vCPUs (AMD EPYC)."]}